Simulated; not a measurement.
{"formula": "Li3SmHo2S6", "space_group": "C2/m", "property": "band gap", "method": {"name": "HSE06, without phonons or spin–orbit coupling", "program": "our DFT code", "known_error": "In our tests on six semiconductors with 4f electrons in the core, HSE06's gap was narrower than the measured one, mostly an edge of absorption, by 0.35 eV on average and by up to 0.6."}, "notes": ["HSE06's band edges were sought on its k-mesh, at points where the ground state's bands lie at or near their edges, and where its own levels pointed to a narrower gap. So a place that symmetry doesn't fix is usually taken from those bands, and is only rough.", "Real 4f levels can lie within the gap, and absorb light below it.", "Coordinates of k are in the reciprocal axes of the conventional cell.", "The remaining notes are on the crystal's structure and ground state.", "Sm and Ho are calculated as trivalent, with their 4f electrons held in the core, so those moments and levels are left out. Their PAW files are pslibrary's, regenerated with an added f projector that was set by agreement with VASP.", "Sm's empty 4f level may really lie below the conduction band, and narrow the gap."], "structure": {"cell": {"a": 6.793, "b": 11.77, "c": 6.577, "beta": 110.09}, "sites": [["Li", "2a", 0, 0, 0], ["Li", "4g", 0, 0.3299, 0], ["Sm", "2d", 0, 0.5, 0.5], ["Ho", "4h", 0, 0.1664, 0.5], ["S", "4i", 0.243, 0, 0.7509], ["S", "8j", 0.2468, 0.1702, 0.2503]], "relaxed_in": "r²SCAN", "starting_structure": "a calculated one from the Alexandria database"}, "values": {"band_gap_eV": 2.81, "gap_type": "indirect", "valence_top_at": "near k = (0, 0.25, 0)", "conduction_bottom_at": "zone-boundary point k = (0, 1, 0)", "least_direct_gap_eV": 3.32, "least_direct_gap_at": "zone-boundary point k = (0.5, 0.5, −0.5)"}, "ground_state": {"method": "r²SCAN", "program": "our DFT code", "energy_above_hull_meV_per_atom": 2, "band_gap_eV": 2.3, "magnetic_order_without_4f_moments": "none"}, "run_times": {"this_property": ["Our DFT code, HSE06 single point with band energies (12 atoms, 36 k-points, bands at 4 k-points): 86 s on 16 vCPUs (Intel Xeon)."]}}